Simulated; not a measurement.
{"formula": "Cd5TeS4", "space_group": "I-4m2", "property": "point defect", "of": {"defect": "Te vacancy"}, "method": {"name": "DD-RSH-CAM supercell at one k-point, with the atoms held where r²SCAN+rVV10 left them after a search in PBEsol, and corrected for its size", "program": "VASP 6.6.1, with our DFT code for the band gap and the permittivities, and pydefect 0.10.1 for the correction", "known_error": "Seven anion vacancies' levels were 0.2 eV from measured ones on average."}, "notes": ["Charges from +2 to 0 were calculated, in a supercell of 50 atoms whose images lie 9.5 Å apart. There, at one mean-value k-point, away from Γ, VASP relaxed seven defect structures with PBEsol, and then, with r²SCAN+rVV10, the best at each charge that the defect held. A relaxation stops, often at its first step in the second functional, once it is predicted to gain under 4 meV more in the first or 8 meV in the second, and that gain is counted. One that runs out of steps may have up to 50 meV left. The size correction (after Kumagai and Oba) uses a static permittivity of 9.4 to 9.6 by axis.", "The remaining notes are on the crystal's structure and ground state.", "Without spin–orbit coupling, a narrow gap in r²SCAN+rVV10 of a compound of Sb, Te, Hg or Tl can be too wide as well as too narrow.", "With spin–orbit coupling a gap in r²SCAN+rVV10 is usually too narrow, so it needn't be nearer the real one than the gap without."], "caution": "Some of these results are doubtful; see the notes after them.", "values": {"host_band_gap_eV": 1.76, "stable_charges": null, "transition_levels": [{"charges": "+2/0", "above_valence_band_eV": 1.05, "below_conduction_band_eV": 0.72}]}, "structure": {"cell": {"a": 4.256, "c": 29.538}, "sites": [["Cd", "2a", 0, 0, 0], ["Cd", "4e", 0, 0, 0.1896], ["Cd", "4e", 0, 0, 0.4056], ["Te", "2c", 0, 0.5, 0.25], ["S", "4f", 0, 0.5, 0.0472], ["S", "4f", 0, 0.5, 0.6418]], "relaxed_in": "r²SCAN+rVV10", "starting_structure": "a calculated one from the Materials Project"}, "ground_state": {"method": "r²SCAN+rVV10", "program": "our DFT code", "energy_above_hull_meV_per_atom": 23, "magnetic_order": "none"}, "notes_on_the_results": {"notes": ["VASP then ran DD-RSH-CAM on three of the defect's structures and on the perfect cell, with the atoms held. Those are the states that were stable in r²SCAN or might become so, and the hybrid hasn't tested any other charge. The valence-band top is the perfect cell's highest level, moved by r²SCAN's step from its k-point to the true top, and the gap of 1.8 eV is DD-RSH-CAM's by our DFT code. These values leave out spin–orbit coupling, which narrows the ground state's gap by 0.15 eV. DD-RSH-CAM's share of exact exchange falls from 100% at short range to 17% at long range, which is the inverse of the crystal's electronic permittivity, and is half way between at 0.4 Å.", "The study in r²SCAN has these doubts. A separate search, for the crystal's doping limits, found this defect lower, with a formation energy at the valence-band top of 2.27 eV at a charge of −1 and 3.69 eV at −2. So which charges are stable isn't settled, nor is any level or energy that this undercuts. The hybrid ran only on its structures, so a level beside a charge of −1 and −2 isn't settled here either.", "As the Fermi level rises through the gap, the defect's charge seems to go from +2 to 0. (+2/0) lies 1.05 eV above the valence-band top and 0.72 eV below the conduction-band bottom. It takes more than one electron at once (negative U), and there the charge +1 lies 0.17 eV higher. No negative state was found to be stable in the gap.", "Counting from the valence-band top, the study from r²SCAN+rVV10's energies, in HSE06's gap of 1.4 eV, has (+2/0) at 0.62 eV. That puts (+2/0) 0.76 eV below HSE06's conduction-band bottom.", "At a charge of +2, its 4 nearest Cd (at first 2.78 Å away) move about 0.45 Å outwards. At a charge of 0, its 4 nearest Cd (at first 2.78 Å away) move by up to 0.3 Å outwards and 0.7 Å inwards.", "No run was made at a negative charge, since the search stops where PBEsol shows no level of the defect's own for more electrons, so such a state isn't ruled out.", "The remaining notes are on the crystal's structure and ground state.", "Learned potentials relaxed some other structures of this formula and put them higher, and DFT didn't calculate them, so one may still be lower."]}, "run_times": {"this_property": ["Our DFT code, r²SCAN DFPT permittivity and Born charges with their ground state (10 atoms, 100 k-points, 675-point k-mesh for the density and further k-points of its own for the field's response): 73 s on 16 vCPUs (AMD EPYC).", "Our DFT code, RPA@r²SCAN dielectric matrix at one q-point with its ground state (10 atoms, 9 k-points, 1,116 empty bands, 150 eV screening cutoff): 52 s on 16 vCPUs (AMD EPYC).", "Our DFT code, DD-RSH-CAM single point (10 atoms, 81 k-points): 2.3 min on 16 vCPUs (AMD EPYC).", "Our DFT code, DD-RSH-CAM's screened stand-in single point with band energies (10 atoms, 81 k-points, bands at 1 k-point): 2.5 min on 16 vCPUs (AMD EPYC).", "Our DFT code, r²SCAN single point, 2 runs (10 atoms): 16 s (49 k-points) and 19 s (144 k-points) on 4 vCPUs.", "Our DFT code, r²SCAN single point with band energies, 2 runs (10 atoms, 100 k-points): 25 s (bands at 16 k-points) and 37 s (bands at 75 k-points) on 4 vCPUs (AMD EPYC).", "Our DFT code, HSE06 single point with band energies (10 atoms, 81 k-points, bands at 1 k-point): 1.8 min on 16 vCPUs (Intel Xeon).", "Our DFT code, r²SCAN single point with band energies (10 atoms, 81 k-points, bands at 4 k-points): 7 s on 4 vCPUs (AMD EPYC 9R45).", "Our DFT code, r²SCAN DFPT Γ-point phonons, permittivity and Born charges with their ground state (10 atoms, 100 k-points, 675-point k-mesh for the density and further k-points of its own for the field's response): 9 s on one H100 GPU.", "pydefect, finite-size charge corrections, 8 runs: 2 to 3 s each on 4 vCPUs, summing to 19 s.", "Its runs, timed or not, include those on the perfect crystal, and the semilocal search for the defect's structures."]}}